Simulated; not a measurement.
{"material": "amorphous Si₄₇Te₅₃", "nominal_atomic_percent": {"Si": 47.0, "Te": 53.0}, "how_its_cells_were_made": "A learned potential (a NEP) cooled 6 melts of about 100 atoms (starting temperature 1200 K) at 0.7 K/ps, under 0.3 GPa, and another, PET-MAD, annealed them. VASP, in r²SCAN+rVV10 without spin, then relaxed each glass's atoms and volume at 0 K. The melts were cooled under a load, which was chosen to bring six trial glasses near their measured densities. So fast a quench leaves more disorder than a real glass has, and the composition may really crystallise or unmix.", "cell": "Number 6 of 6. One cell's values scatter about the glass's.", "atoms_in_the_cell": {"Si": 47, "Te": 53}, "structure": {"method": "A learned potential's quench, last relaxed in r²SCAN+rVV10 by our DFT code.", "cubic_cell_side_angstrom": 14.807, "positions_angstrom": {"Si": [[1.51, 10.53, 14.04], [0.25, 12.62, 2.69], [0.15, 11.83, 8.35], [12.75, 7.47, 4.84], [4.87, 13.51, 2.64], [9.47, 7.64, 6.8], [14.13, 5.63, 7.74], [3.14, 0.16, 1.99], [8.57, 13.53, 5.69], [14.09, 1.12, 0.02], [10.92, 14.61, 8.58], [5.99, 13.08, 14.2], [14.38, 7.16, 13.76], [6.1, 4.93, 2.95], [1.74, 5.5, 11.08], [7.4, 6.89, 0.04], [2.32, 14.2, 14.72], [5.17, 5.02, 7.22], [3.95, 13.41, 13.23], [3.37, 11.22, 12.58], [11.02, 8.45, 14.24], [6.96, 14.48, 2.45], [12.87, 2.61, 7.2], [7.61, 5.47, 4.63], [2.59, 11.57, 10.34], [11.54, 12.67, 7.41], [5.7, 13.77, 9.65], [7.08, 4.39, 12.53], [7.7, 12.83, 10.44], [9.48, 11.74, 6.93], [6.4, 14.42, 5.83], [3.57, 2.46, 1.66], [11.02, 6.17, 5.8], [14.67, 1.49, 2.29], [7.03, 4.7, 0.83], [1.21, 14.67, 3.3], [14.3, 8.09, 1.1], [12.85, 13.48, 5.57], [0.63, 12.53, 0.28], [11.94, 4.79, 7.46], [4.53, 4.69, 9.5], [9.74, 9.73, 5.71], [7.19, 11.89, 12.59], [12.39, 1.02, 5.53], [0.22, 12.74, 6.13], [4.82, 3.08, 3.56], [7.37, 7.49, 5.73]], "Te": [[7.58, 9.58, 4.36], [10.44, 9.83, 12.23], [9.56, 14.54, 10.69], [14.27, 6.09, 10.2], [6.97, 1.58, 4.18], [14.74, 7.68, 6.41], [12.66, 10.92, 8.78], [9.36, 11.8, 13.82], [8.25, 10.82, 8.95], [7.51, 4.16, 6.79], [12.01, 6.39, 13.22], [8.9, 13.05, 3.24], [6.66, 3.56, 10.22], [0.92, 13.46, 10.15], [12.56, 13.08, 3.05], [3.8, 6.9, 10.52], [0.24, 9.15, 12.31], [5.21, 3.73, 14.18], [11.91, 9.83, 4.45], [1.34, 3.54, 2.38], [1.3, 5.32, 13.58], [6.01, 0.85, 7.97], [1.83, 9.1, 1.34], [5.25, 7.55, 7.07], [12.42, 2.23, 3.3], [1.04, 10.98, 4.46], [7.37, 0.3, 0.08], [9.87, 0.94, 6.45], [4.5, 0.31, 11.42], [12.64, 9.94, 0.72], [9.21, 3.41, 0.8], [1.46, 0.14, 5.83], [9.94, 5.11, 3.78], [2.53, 3.3, 10.14], [0.34, 3.51, 6.81], [12.51, 2.85, 14.28], [5.07, 7.85, 0.27], [1.42, 1.37, 13.47], [9.94, 7.51, 9.28], [4.38, 6.74, 2.77], [9.17, 2.97, 12.88], [13.55, 6.3, 2.7], [9.27, 8.15, 1.21], [3.58, 3.81, 5.66], [4.47, 11.81, 8.69], [4.69, 12.75, 5.05], [1.53, 9.77, 8.86], [12.68, 1.39, 9.44], [5.6, 9.88, 12.29], [7.91, 6.81, 12.38], [10.53, 4.81, 9.54], [5.33, 11.45, 1.25], [13.3, 13.56, 14.22]]}}, "density": {"method": "The volume that VASP's r²SCAN+rVV10 gave after the learned potential's quench.", "known_error": "It was about 4% under the measured density in 32 chalcogenide glasses and films.", "g_per_cm3": 4.13}, "thermal_conductivity": {"method": "Calculated by the harmonic theory of Allen and Feldman, in r²SCAN+rVV10 without spin, by our plane-wave PAW DFT code. That relaxed the cell's atoms again at its volume, to 0.003 eV/Å, and found its force constants by perturbation theory, at 300 eV and Γ. They were interpolated to 4×4×4 wavevectors, with the long-ranged forces of the Born charges. A mode's diffusivity sums its couplings to the others by the heat flux, and we gave that sum's delta function a Gaussian's standard deviation of 0.43 meV, which is four spacings of the lower half of the modes. The modes have Bose–Einstein statistics, and the structure is frozen at every temperature. Anharmonicity, the long free paths of sound waves, any electrons' heat and a film's interfaces are left out.", "known_error": "It usually reads low, and it failed its check on changes. For about 35 chalcogenide glasses and films at room temperature, it gave a median of about 0.75 of the measured value, and 0.6 to 1.15 for eight in ten. Most bulk selenides read about 0.7, as did Ge₂Sb₂Te₅, the best-measured film, while one laboratory's films and two Te-rich glasses mostly read high. It followed the changes among bulk Ge–Ga–Se glasses, but among like tellurides it did worse than assuming none. Other temperatures are unchecked, and many such glasses soften or crystallise below 600 K.", "at_300_k_w_per_m_k": 0.137, "along_x_y_and_z_at_300_k_w_per_m_k": [0.146, 0.111, 0.155], "by_temperature_w_per_m_k": {"100 K": 0.118, "150 K": 0.127, "200 K": 0.132, "250 K": 0.135, "300 K": 0.137, "400 K": 0.139, "500 K": 0.141, "600 K": 0.141}}, "dielectric_response": {"method": "Perturbation theory in r²SCAN+rVV10 by our DFT code, on one shifted k-point, with the ions' part from the harmonic modes at Γ. One soft mode can dominate that part in a cell.", "known_error": "These weren't checked against measurements, and defect levels in a quenched cell's gap can inflate them. In 99 chalcogenide cells the electronic constant was a median 6% above that of a method in VASP, and the static one 9%. In this cell, the program warned that the k-points may be too few for this response.", "electronic_dielectric_constant": 9.38, "static_dielectric_constant": 11.6, "mean_born_charges_e": {"Si": 1.07, "Te": -0.95}}, "run_times": ["r²SCAN+rVV10 relaxation, perturbation theory with a field and Allen–Feldman sums in our DFT code (100 atoms): 804 s on 16 vCPUs (AMD EPYC)."]}